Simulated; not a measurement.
{"formula": "GaAlAs2", "space_group": "R3m", "property": "infrared spectrum", "method": {"name": "r²SCAN, from the harmonic vibrations at Γ and the Born charges", "program": "dft", "known_error": "In our tests of r²SCAN on 200 measured infrared and Raman lines of 41 crystals, half of the frequencies were within 1.6% and nine in ten within 7%, soft ones worst, but no intensity was compared with a measurement."}, "notes": ["By symmetry, the optical modes are 3A1 + 3E, seen in both Raman and infrared spectra.", "Only a few kinds of bond are examined in naming a mode's motion, so it may also stretch others.", "The lines are at their harmonic, transverse frequencies. Stability away from Γ wasn't calculated. Intensities are areas, averaged over directions and for a mole of the formula as it's written. A relative one has the largest as 100. Brackets give the direction of the field that is absorbed. Only the main shares of the kinetic energy are given.", "The remaining notes are on the crystal's structure and ground state.", "The gap in r²SCAN is typically 20 to 30% too narrow, by our tests."], "values": {"infrared_active_lines": 6, "strongest_line_cm-1": 359, "its_intensity_km_per_mol": 467, "total_intensity_km_per_mol": 1059, "highest_polar_longitudinal_frequency_cm-1": 385, "lines": [{"frequency_cm-1": 71, "symmetry": "E (⊥ c)", "relative_intensity": 0, "raman_active": true, "kinetic_energy": "As 63%, Ga 21%, Al 15%"}, {"frequency_cm-1": 215, "symmetry": "A1 (∥ c)", "relative_intensity": 0, "raman_active": true, "kinetic_energy": "As 92%"}, {"frequency_cm-1": 246, "symmetry": "A1 (∥ c)", "relative_intensity": 22, "raman_active": true, "kinetic_energy": "Ga 66%, As 32%", "motion": "stretches Ga–As"}, {"frequency_cm-1": 256, "symmetry": "E (⊥ c)", "relative_intensity": 48, "raman_active": true, "kinetic_energy": "Ga 50%, As 50%", "motion": "stretches Ga–As"}, {"frequency_cm-1": 359, "symmetry": "E (⊥ c)", "relative_intensity": 100, "raman_active": true, "kinetic_energy": "Al 74%, As 26%", "motion": "stretches Al–As"}, {"frequency_cm-1": 364, "symmetry": "A1 (∥ c)", "relative_intensity": 57, "raman_active": true, "kinetic_energy": "Al 85%, As 15%", "motion": "stretches Al–As"}]}, "structure": {"cell": {"a": 4.012, "c": 19.652}, "sites": [["Ga", "3a", 0, 0, 0], ["Al", "3a", 0, 0, 0.4995], ["As", "3a", 0, 0, 0.125], ["As", "3a", 0, 0, 0.6247]], "relaxed_in": "r²SCAN", "starting_structure": "a calculated one from the Materials Project"}, "ground_state": {"method": "r²SCAN", "program": "dft", "energy_above_hull_meV_per_atom": 3, "magnetic_order": "none"}, "notes_on_the_results": {"notes": ["The Born charges, as means over directions and each element's atoms, are 2.20 for Ga, 2.13 for Al and −2.16 for As."]}, "run_times": {"this_property": ["r²SCAN DFPT Γ-point phonons, permittivity and Born charges with their ground state (4 atoms, 256 k-points, 864-point k-mesh for the density and further k-points of its own for the field's response): 47 s on 4 vCPUs (AMD EPYC 9R45)."]}}